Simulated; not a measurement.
{"formula": "Ba2U3S9", "space_group": "C2/c", "property": "Bader charges", "method": {"name": "r²SCAN+rVV10, with Bader's analysis of the density", "program": "our DFT code", "known_error": "In our tests on over 100 crystals, our DFT code's and VASP's mean charges of an element differed by 0.01 e in the median, and by about 0.3 e at most, in perchlorates, where our DFT code's match a calculation with all the electrons."}, "notes": ["Sites are numbered by element in the order of the structure's list, and are given only where an element's atoms differ by 0.05 e or more.", "A Bader charge is not an oxidation state: in a salt it's usually smaller, and in an alloy it also counts how the atoms share the space.", "Our own script averages the atoms' charges, and gives any maximum of the density on a bond between two like atoms of a non-metal or metalloid to those atoms.", "The values leave out spin–orbit coupling.", "The remaining notes are on the crystal's structure and ground state.", "A partly filled 5f shell has several states in r²SCAN, and a calculation can end in one that is up to 0.1 eV per atom above the lowest, with another gap and another ranking of the magnetic orders.", "The ground state's moments on uranium are the spins alone, without the orbital moments that spin–orbit coupling brings. The real moments on uranium, and their order, may be quite different, or they may vanish.", "r²SCAN puts the filled 5f levels of uranium too high and the empty ones too low, so the real gap may be much wider than r²SCAN's.", "r²SCAN+rVV10 can choose the wrong magnetic order, or give one to a crystal that really has none."], "caution": "The crystal's structure or ground state is in some doubt; see the notes after the results.", "values": {"mean_charges_e": {"Ba": 1.52, "U": 2.16, "S": -1.06}, "charges_of_unlike_sites_e": {"S1": -1.11, "S2": -1.12, "S3": -0.99, "S4": -1.02, "S5": -1.07}, "mean_basin_volumes_Å3": {"Ba": 26.6, "U": 18.8, "S": 30.7}}, "structure": {"cell": {"a": 11.926, "b": 13.079, "c": 10.827, "beta": 111.25}, "sites": [["Ba", "8f", 0.1854, 0.0063, 0.2485], ["U", "4c", 0.25, 0.25, 0], ["U", "8f", 0.0806, 0.2522, 0.4944], ["S", "4e", 0, 0.1775, 0.25], ["S", "8f", 0.0698, 0.1172, 0.9529], ["S", "8f", 0.1026, 0.3762, 0.0466], ["S", "8f", 0.1631, 0.2956, 0.7484], ["S", "8f", 0.2391, 0.3788, 0.4612]], "relaxed_in": "r²SCAN+rVV10", "starting_structure": "a calculated one from the Alexandria database"}, "ground_state": {"method": "r²SCAN+rVV10", "program": "our DFT code", "energy_above_hull_meV_per_atom": 50, "magnetic_order": "antiferromagnetic"}, "notes_on_the_results": {"notes": ["The remaining notes are on the crystal's structure and ground state.", "The ground state's band edges weren't searched for again with spin–orbit coupling, so its gap with that may be too wide."]}, "run_times": {"this_property": ["Our DFT code, r²SCAN+rVV10 single point with Bader charges (56 atoms, 36 k-points, spin-polarised): 3.4 min on 16 vCPUs (AMD EPYC)."]}}